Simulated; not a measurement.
{"formula": "UMo5O16", "space_group": "P2", "property": "electric field gradients and quadrupole couplings", "method": {"name": "r²SCAN+U (U = 1 eV on uranium and 2.7 eV on Mo)", "program": "dft", "known_error": "In our tests on 74 crystals, none a known magnet or with a U, 83 quadrupole couplings lay typically 10% from the measured ones, but small ones can be far off, and in four salts with nearly degenerate d orbitals Fe's Mössbauer splittings were mostly 1.6 to 3 times too large."}, "notes": ["The gradients are for atoms at rest. Vzz is the tensor's principal value of largest size. A coupling is the size of eQVzz/h, for the isotope's tabulated quadrupole moment Q (Stone, IAEA, INDC(NDS)-0833, 2021). A site's number counts its element's sites in the structure's order.", "Spin–orbit coupling is left out, which can move the gradients at and beside U. In our tests it moved some heavy elements' by next to nothing, and Bi's in Bi₂Se₃ by over half.", "The gradients are those of the magnetic state, whose order, uneven filling of the orbitals or slight distortion can give a site a gradient or an asymmetry that the structure's symmetry forbids. Where it makes a site's atoms differ, the largest is given. An NQR line leaves out the hyperfine field of that order, which would split it.", "The remaining notes are on the crystal's structure and ground state.", "The ground state's moments on uranium are the spins alone, without the orbital moments that spin–orbit coupling brings. The real moments on uranium, and their order, may be quite different, or they may vanish.", "The gap in r²SCAN+U may be too narrow, but a U on Mo or W can also open a gap in a crystal that is really a metal.", "r²SCAN+U can choose the wrong magnetic order, or give one to a crystal that really has none."], "caution": "Some of these results are doubtful; see the notes after them.", "values": {"sites": {"U": {"Vzz_1e21_V_per_m2": null}, "Mo1": {"Vzz_1e21_V_per_m2": 18.7, "asymmetry": 0.68, "isotope": "95Mo", "quadrupole_coupling_size_MHz": 9.94, "highest_NQR_line_MHz": 2.77}, "Mo2": {"Vzz_1e21_V_per_m2": 14.0, "asymmetry": 0.24, "isotope": "95Mo", "quadrupole_coupling_size_MHz": 7.46, "highest_NQR_line_MHz": 2.21}, "Mo3": {"Vzz_1e21_V_per_m2": 19.1, "asymmetry": 0.3, "isotope": "95Mo", "quadrupole_coupling_size_MHz": 10.2, "highest_NQR_line_MHz": 3.0}, "O1": {"Vzz_1e21_V_per_m2": 3.48, "asymmetry": 0.17, "Vzz_axis": "along b (towards a neighbouring U)", "isotope": "17O", "quadrupole_coupling_size_MHz": 2.15, "highest_NQR_line_MHz": 0.642}, "O2": {"Vzz_1e21_V_per_m2": -1.13, "asymmetry": 0.7, "Vzz_axis": "at 90° to its shortest bond (to Mo)", "isotope": "17O", "quadrupole_coupling_size_MHz": 0.702, "highest_NQR_line_MHz": 0.195}, "O3": {"Vzz_1e21_V_per_m2": 4.72, "asymmetry": 0.75, "Vzz_axis": "at 26° to its shortest bond (to Mo)", "isotope": "17O", "quadrupole_coupling_size_MHz": 2.92, "highest_NQR_line_MHz": 0.806}, "O4": {"Vzz_1e21_V_per_m2": 4.78, "asymmetry": 0.67, "Vzz_axis": "towards a neighbouring Mo", "isotope": "17O", "quadrupole_coupling_size_MHz": 2.96, "highest_NQR_line_MHz": 0.828}, "O5": {"Vzz_1e21_V_per_m2": 1.13, "asymmetry": 0.26, "Vzz_axis": "towards a neighbouring Mo", "isotope": "17O", "quadrupole_coupling_size_MHz": 0.702, "highest_NQR_line_MHz": 0.208}, "O6": {"Vzz_1e21_V_per_m2": -0.51, "asymmetry": 0.23, "Vzz_axis": "at 81° to its shortest bond (to Mo)", "isotope": "17O", "quadrupole_coupling_size_MHz": 0.318, "highest_NQR_line_MHz": 0.094}, "O7": {"Vzz_1e21_V_per_m2": -3.76, "asymmetry": 0.88, "Vzz_axis": "along b", "isotope": "17O", "quadrupole_coupling_size_MHz": 2.32, "highest_NQR_line_MHz": 0.626}, "O8": {"Vzz_1e21_V_per_m2": 4.19, "asymmetry": 0.71, "Vzz_axis": "at 22° to its shortest bond (to Mo)", "isotope": "17O", "quadrupole_coupling_size_MHz": 2.59, "highest_NQR_line_MHz": 0.719}, "O9": {"Vzz_1e21_V_per_m2": 4.82, "asymmetry": 0.81, "Vzz_axis": "towards a neighbouring Mo", "isotope": "17O", "quadrupole_coupling_size_MHz": 2.98, "highest_NQR_line_MHz": 0.815}}}, "structure": {"cell": {"a": 7.201, "b": 4.122, "c": 9.889, "beta": 91.48}, "sites": [["U", "1a", 0, 0.002, 0], ["Mo", "1c", 0.5, 0.1079, 0], ["Mo", "2e", 0.2541, 0.1007, 0.3224], ["Mo", "2e", 0.2431, 0.9016, 0.6857], ["O", "1a", 0, 0.5019, 0], ["O", "1c", 0.5, 0.52, 0], ["O", "2e", 0.0062, 1.0015, 0.2472], ["O", "2e", 0.1905, 1.0106, 0.4948], ["O", "2e", 0.2525, 0.5141, 0.3173], ["O", "2e", 0.2407, 0.4908, 0.6813], ["O", "2e", 0.2876, 0.0204, 0.1213], ["O", "2e", 0.2873, -0.0001, 0.8774], ["O", "2e", 0.501, 0.0124, 0.3463]], "relaxed_in": "r²SCAN+U (U = 1 eV on uranium and 2.7 eV on Mo)", "starting_structure": "a measured one from the Crystallography Open Database"}, "ground_state": {"method": "r²SCAN+U", "program": "dft", "energy_above_hull_meV_per_atom": 0, "magnetic_order": "antiferromagnetic"}, "notes_on_the_results": {"notes": ["In 10²¹ V/m², Vzz comes out as +18.8 (asymmetry 0.54) at U. That isn't given as a value, since the f shell may be partly filled, and this calculation can't be relied on for which of its orbitals are filled.", "By Löwdin's projections, O3's p orbital along the axis of Vzz holds 1.55 electrons, and the two across it 1.69 each on average; O4's p orbital along the axis of Vzz holds 1.53 electrons, and the two across it 1.65 each on average; O9's p orbital along the axis of Vzz holds 1.53 electrons, and the two across it 1.66 each on average. These counts move charge from anions to cations, so they compare only between sites with like neighbours, and to about 0.03 electron. In our tests an imbalance of under 0.2 electron followed the gradient poorly.", "Where the asymmetry is near 1, Vzz's sign and axis say little.", "The remaining notes are on the crystal's structure and ground state.", "The electrons with a U may settle in several states, and this is the lowest that a search found in this cell."]}, "run_times": {"this_property": ["r²SCAN+U single point with electric field gradients (44 atoms, 75 k-points, spin-polarised): 2.1 min on 16 vCPUs (AMD EPYC).", "r²SCAN+U single point (44 atoms, 75 k-points, spin-polarised): 1.9 min on 16 vCPUs (AMD EPYC).", "Together these used 64 vCPU-minutes."]}}